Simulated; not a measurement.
{"formula": "C8H6Cl2O4", "space_group": "Pnma", "property": "point defect", "of": {"defect": "Cl vacancy"}, "method": {"name": "r²SCAN+rVV10 supercell at one k-point, searched from several starting structures in PBEsol, corrected for its size, and set against HSE06's band edges", "program": "VASP 6.6.1, with our DFT code for the band edges and the permittivity, and pydefect 0.10.1 for the correction", "known_error": "Seven anion vacancies' levels were 0.6 eV from measured ones on average; formation energies were 0.5 eV off for Schottky and Frenkel pairs, nearly all in halides, and a like calculation of neutral oxygen vacancies was 0.8 eV off."}, "notes": ["Charges from +3 to −1 were calculated, in a supercell of 160 atoms whose images lie 10.8 Å apart. There, at one mean-value k-point, away from Γ, VASP relaxed eight defect structures with PBEsol, and then, with r²SCAN+rVV10, the best at each charge that the defect held. A relaxation stops, often at its first step in the second functional, once it is predicted to gain under 4 meV more in the first or 8 meV in the second, and that gain is counted. One that runs out of steps may have up to 50 meV left. The size correction (after Kumagai and Oba) uses a static permittivity of 3.5 to 4.0 by axis."], "caution": "Some of these results are doubtful; see the notes after them.", "values": {"host_band_gap_eV": 1.91, "stable_charges": [0], "further_charges_may_be_stable": true, "transition_levels": [], "formation_energy_with_fermi_level_at_valence_band_top_eV": {"0": 2.13, "-1": 4.35}, "formation_energy_with_fermi_level_in_mid_gap_eV": 2.13, "growth_for_these_energies": {"chemical_potentials_from_elements_at_0_K_eV": {"Cl": -0.96}, "in_equilibrium_with": ["the phases into which the crystal would decompose, in its place", "elemental C", "solid CO₂ from the Materials Project", "solid (H₃O)Cl from the Materials Project", "solid (H₃O)Cl·2H₂O from the Materials Project"]}, "unpaired_electrons": {"0": 1}}, "structure": {"cell": {"a": 9.891, "b": 15.994, "c": 5.403}, "sites": [["C", "4c", 0.1103, 0.25, 0.1661], ["C", "4c", 0.2841, 0.25, 0.7395], ["C", "8d", 0.0112, 0.59, 0.7069], ["C", "8d", 0.1429, 0.1701, 0.036], ["C", "8d", 0.2312, 0.1719, 0.8436], ["H", "8d", 0.0261, 0.0997, 0.48], ["H", "8d", 0.0478, 0.5265, 0.7313], ["H", "8d", 0.0904, 0.6346, 0.7514], ["O", "4c", 0.0667, 0.25, 0.3763], ["O", "4c", 0.3648, 0.25, 0.567], ["O", "8d", 0.099, 0.0971, 0.1185], ["Cl", "8d", 0.2163, 0.5804, 0.2094]], "relaxed_in": "r²SCAN+rVV10", "starting_structure": "a measured one from the Crystallography Open Database"}, "ground_state": {"method": "r²SCAN+rVV10", "program": "our DFT code", "energy_above_hull_meV_per_atom": 367, "magnetic_order": "none"}, "notes_on_the_results": {"notes": ["Aligned by the mean electrostatic potential, HSE06's valence-band top lies 0.48 eV below r²SCAN+rVV10's, and its conduction-band bottom 0.36 eV above r²SCAN+rVV10's, whose gap is 1.08 eV with the supercell's settings. Unless it is said below, a deep level stays put while those edges move, so its depth changes by that edge's shift.", "The defect is neutral at every Fermi level, with no level in the gap. No negative state was found to be stable in the gap (though the crossing (0/−1) lies only 0.30 eV inside the conduction band).", "At a charge of 0, with one unpaired electron and 75% of the atoms' spin on one C, its nearest C (at first 1.71 Å away) moves by under 0.05 Å on average.", "By these energies the crystal can't form from Cl₂, H₂ and O₂ at 1000 K and 1 bar (−1.20 eV for Cl, −0.71 eV for H and −1.10 eV for O), so, of the growths that its competing phases allow, the one that needs the least of those gases is taken, whether or not it is the best. These energies put the crystal 367 meV per atom above its competing phases of other formulas, so it is taken as level with them, which narrows the chemical potentials' range or fixes them.", "These numbers aren't settled, and are only for information. With the Fermi level at the valence-band top, the formation energy came out at 3.50 eV at a charge of +1.", "No growth is in equilibrium with so unstable a crystal. Its own atoms' chemical potentials are on average 0.37 eV higher than those that are used, and one element's may be many times that, which would shift the formation energies, but not the levels.", "In our runs such a defect very seldom keeps an odd electron at every Fermi level, so another stable charge and its level may well have been missed.", "The remaining notes are on the crystal's structure and ground state.", "Its volume ends 6% smaller than in the measured structure from which it began. The calculation leaves out thermal and zero-point expansion.", "In our tests on crystals of molecules, so narrow a gap in r²SCAN+rVV10 was typically 25 to 40% narrower than HSE06's, which may itself be too narrow."]}, "run_times": {"this_property": ["Our DFT code, r²SCAN single point, 2 runs (80 atoms): 6 s (12 k-points) and 40 s (48 k-points) on 16 vCPUs.", "Our DFT code, r²SCAN single point with band energies, 4 runs (80 atoms): from 13 s (30 k-points, bands at 4 k-points) to 50 s (12 k-points, bands at 39 k-points) on 16 vCPUs, summing to 92 s.", "Our DFT code, HSE06 single point with band energies (80 atoms, 8 k-points, bands at 1 k-point): 2.1 min on 32 vCPUs (Intel Xeon).", "Our DFT code, r²SCAN DFPT Γ-point phonons, permittivity and Born charges with their ground state (80 atoms, 24 k-points, further k-points of its own for the field's response): 24 min on 16 vCPUs (Intel Xeon).", "pydefect, finite-size charge corrections, 7 runs: 2 to 4 s each on 4 vCPUs (Intel Xeon), summing to 21 s.", "Its runs, timed or not, include those on the perfect crystal, and any on an element, but not those behind its hull of competing phases."]}}